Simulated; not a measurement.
{"formula": "SrPdPtGe2", "space_group": "I-4m2", "property": "optical response and colour of a metal", "method": {"name": "r²SCAN", "program": "dft", "known_error": "In our tests on 21 metals, its reflectance near 633 nm missed the measured one by 4 percentage points in the median, but by 19 to 28 in copper, TiN and AuAl₂, and in an earlier test by 38 in VN."}, "notes": ["The spectrum is that of independent particles, without local fields or spin–orbit coupling. The free electrons' damping isn't calculated, but taken as 0.1 eV. The transitions between bands are smeared by 0.1 eV, and their lifetimes, which would smooth peaks and dips, are left out.", "A reflectance is a flat surface's at normal incidence, and the colour is that of its mirror reflection in daylight. They and ε are means over polarisations. The film is free-standing and has that mean ε, and the sunlight is AM1.5G. The sphere is far smaller than the wavelength, and a value for a range is a mean over photon energy. The dip is the lowest clear local minimum from 390 to 750 nm, and its place is only rough.", "The lowest plasmon is taken as the first energy at which ε₁ rises through zero with an ε₂ under 2, or under 5 if that zero is sharp. The strongest peak of energy loss can lie far higher. Over 8 eV ε₁ often grazes zero, so the plasmon can be many eV wide, and another zero could have counted. Its energy hasn't been tested against measurement."], "caution": "The crystal's structure or ground state is in some doubt; see the notes after the results.", "structure": {"cell": {"a": 4.4, "c": 10.325}, "sites": [["Sr", "2a", 0, 0, 0], ["Pd", "2c", 0, 0.5, 0.25], ["Pt", "2d", 0, 0.5, 0.75], ["Ge", "4e", 0, 0, 0.3692]], "relaxed_in": "r²SCAN", "starting_structure": "a calculated one from the Alexandria database"}, "values": {"unscreened_plasma_energy_of_free_electrons_eV": 5.28, "least_unscreened_plasma_energy_over_polarisations_eV": 5.12, "polarisation_of_plasmon_and_onset": "none, as they are those of the mean ε", "lowest_plasmon_eV": 14.21, "interband_onset_eV": null, "reflectance_percent": {"450 nm": 35, "550 nm": 47, "633 nm": 48, "650 nm": 48}, "permittivity_at_633_nm": {"ε1": -2.1, "ε2": 9.1}, "dip_in_reflectance": {"wavelength_nm": 490, "reflectance_percent": 33}, "interband_ε2": {"0.5 eV": 55, "0.75 eV": 32, "1 eV": 19, "1.25 eV": 12, "1.5 eV": 9.2, "2 eV": 9.3, "3 eV": 8.9, "5 eV": 6.2}, "plasmonic_quality_−ε1/ε2_at_633_nm": 0.23, "colour_CIELAB": {"L*": 73, "a*": 4, "b*": 13, "C*": 14}, "sunlight_absorbed_by_an_opaque_piece_percent": 40, "daylight_through_a_10_nm_film_percent": 48, "width_of_hyperbolic_range_eV": 0.0, "absorption_of_a_small_sphere_in_water_um2_per_um3": {"400 to 700 nm": 26, "700 to 1350 nm": 8.4}, "mean_interband_ε2_from_800_to_2500_nm": 23}, "ground_state": {"method": "r²SCAN", "program": "dft", "energy_above_hull_meV_per_atom": 35, "magnetic_order": "none"}, "notes_on_the_results": {"notes": ["The free electrons' plasma energy is 5.28 eV (5.4 across c and 5.1 along c). The mean ε₁ first rises through zero at 2.39 eV, but with an ε₂ of 6.0 that is too damped to count as a plasmon. The lowest zero that is sharp, or has little loss, is the plasmon at 14.21 eV.", "Up to 8 eV, the mean ε₂ of the transitions between bands has a local peak of 9.8 at 3.2 eV. It is already over 1 at 0.3 eV, the lowest energy that is looked at, so no onset is given. A clear window, in which it stays under 1 just above the plasmon, is looked for only where the plasmon lies under 5 eV.", "At 633 nm, by axis, ε is 0.18 + 9.6i across c and −6.7 + 8.2i along c. Depending on the polarisation, it reflects 41% across c and 61% along c, a contrast of 20 points.", "Between 0.5 and 5 eV, a small sphere of it in water absorbs with its most prominent peak at 2.32 eV, where its cross-section for each volume is 38 μm² per μm³ and ε is −3.2 + 4.6i for the polarisation that absorbs most. By 5 eV that cross-section has risen further, to 58. The sphere's plasmon needs ε₁ near −3.5 and a small ε₂.", "From 6.42 eV to 7.29 eV, ε₁ is negative for one polarisation and positive for another, and that is the widest of several such stretches. But to count as hyperbolic it has to be larger in size than ε₂ in both, and no such range is 0.05 eV wide. Within that stretch it comes nearest at 6.88 eV, where ε is −0.78 + 4.9i across c and 0.43 + 5.4i along c.", "The remaining notes are on the crystal's structure and ground state.", "The crystal lies 35 meV per atom above another structure of this formula, one built by analogy with a form of LaPdPtGe₂, in space group P4/nmm."]}, "run_times": {"this_property": ["r²SCAN single point with independent-particle optics (5 atoms, 600 k-points, 84 bands, k·p interpolation between the k-points): 47 s on 4 vCPUs (AMD EPYC)."]}}